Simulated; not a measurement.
{"formula": "CaN2Cl2", "space_group": "C2/m", "property": "relaxed structure and formation energy", "method": {"name": "r²SCAN+rVV10", "program": "dft", "known_error": "On layered crystals in our tests, it missed measured formation enthalpies by 0.08 eV per atom and volumes by 1.9% on average. Its competing phases and elements may have used any of our builds. Put on one zero, their energies agreed within 0.13 meV per atom in nine of ten, but about one magnetic run in fifty ended in another state."}, "notes": ["A learned potential took the relaxation's first steps, and DFT finished it. No distortion of lower symmetry was looked for, except any that an order of spins or orbitals brings, so the crystal may be unstable against one.", "The hull is built from a list of measured and predicted phases of these elements, in the same method. Most of those were relaxed by a learned potential and then loosely by DFT, which in a few left the potential's cell as it was.", "The formation energy is relative to fcc Ca, N₂ molecules and Cl₂ molecules.", "Our list of phases has no other structure of this formula, so none was compared.", "The gap in r²SCAN+rVV10 is typically 20 to 30% too narrow, by our tests."], "structure": {"cell": {"a": 7.052, "b": 4.072, "c": 8.972, "beta": 99.62}, "sites": [["Ca", "2a", 0, 0, 0], ["N", "4i", 0.0537, 0, 0.4626], ["Cl", "4i", 0.3669, 0, 0.1586]], "relaxed_in": "r²SCAN+rVV10", "before_relaxation": {"source": "a calculated one from the Alexandria database", "space_group": "C2/m", "cell": {"a": 7.177, "b": 4.135, "c": 9.935, "beta": 97.22}, "sites": [["Ca", "2a", 0, 0, 0], ["N", "4i", 0.0435, 0, 0.4574], ["Cl", "4i", 0.3577, 0, 0.1415]]}}, "values": {"formation_energy_eV_per_atom": -1.68, "energy_above_hull_meV_per_atom": 24, "cohesive_energy_eV_per_atom": 4.57, "band_gap_eV": 6.08, "gap_is_direct": false, "least_direct_gap_eV": 6.33, "density_g_per_cm3": 1.82, "volume_Å3_per_atom": 25.4, "magnetic_order": "none", "dimensions_of_bonding": 2, "is_polar": false, "nearest_neighbours_Å": {"N–N": 1.09, "Ca–Cl": 2.74}, "neighbours": {"Ca": "6 Cl at 2.74 Å [CaCl₆ octahedron, angles 84 to 96°]", "N": "1 N at 1.09 Å", "Cl": "3 Ca at 2.74 Å"}, "lowest_mixture_of_other_formulas": [{"formula": "CaCl2", "space_group": "Pbca", "share_of_atoms": 0.6, "formation_energy_eV_per_atom": -2.808, "structure_is_by_analogy": true}, {"formula": "N2", "space_group": "P4_2/mnm", "share_of_atoms": 0.4, "formation_energy_eV_per_atom": -0.047, "structure_is_from": "the Materials Project"}], "energy_above_that_mixture_meV_per_atom": 24}, "notes_on_the_results": {"notes": ["Through its 6 Cl, Ca shares edges with 6 Ca. That count leaves out N.", "The strongest bonds, judged by their lengths, form layers and separate N₂ groups, and the shortest contact between those is N–N at 3.41 Å. That joins two of one kind of part, and not parts of different kinds.", "The CaCl₂ in the mixture lies 10 meV per atom below a measured form, which is in space group Pnnm (COD 1011280).", "No moments survive from a start with parallel spins.", "The band gap is indirect, from a point near k = (0.34, 0, −0.27) to the zone-boundary point k = (0.5, 0.5, 0). The least direct gap lies at Γ. Here k is in the reciprocal axes of the conventional cell."]}, "run_times": {"relaxation_and_ground_state": ["The learned potential PET-MAD, first guess at the structure, which DFT may not use (5 atoms): 17 s on 4 vCPUs (AMD EPYC).", "r²SCAN+rVV10 single point (5 atoms, 72 k-points, spin-polarised): 11 s on 4 vCPUs (Intel Xeon).", "r²SCAN+rVV10 relaxation, 2 runs (5 atoms): 10 s (100 k-points, 2 steps) and 24 s (72 k-points, 9 steps) on 4 vCPUs (Intel Xeon).", "r²SCAN+rVV10 relaxation (5 atoms, 288 k-points, 2 steps): 7 s on 16 vCPUs (Intel Xeon).", "r²SCAN+rVV10 single point with band energies, 3 runs (5 atoms, 100 k-points): from 7 s (bands at 15 k-points) to 13 s (bands at 133 k-points) on 4 vCPUs (Intel Xeon), summing to 32 s.", "Together these used 8.1 vCPU-minutes."]}}